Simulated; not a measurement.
{"formula": "C6H4BCl3N2Se", "space_group": "C2/m", "property": "Bader charges", "method": {"name": "r²SCAN+rVV10, with Bader's analysis of the density", "program": "our DFT code", "known_error": "In our tests on over 100 crystals, our DFT code's and VASP's mean charges of an element differed by 0.01 e in the median, and by about 0.3 e at most, in perchlorates, where our DFT code's match a calculation with all the electrons."}, "notes": ["Sites are numbered by element in the order of the structure's list, and are given only where an element's atoms differ by 0.05 e or more.", "A Bader charge is not an oxidation state: in a salt it's usually smaller, and in an alloy it also counts how the atoms share the space.", "Our own script averages the atoms' charges, and gives any maximum of the density on a bond between two like atoms of a non-metal or metalloid to those atoms."], "caution": "The crystal's structure or ground state is in some doubt; see the notes after the results.", "structure": {"cell": {"a": 15.213, "b": 7.127, "c": 9.992, "beta": 118.51}, "sites": [["C", "4i", 0.129, 0, 0.4302], ["C", "4i", 0.1479, 0, 0.3044], ["C", "4i", 0.2087, 0, 0.5738], ["C", "4i", 0.2498, 0, 0.3311], ["C", "4i", 0.3086, 0, 0.5985], ["C", "4i", 0.3304, 0, 0.4803], ["H", "4i", 0.0529, 0, 0.411], ["H", "4i", 0.1951, 0, 0.6707], ["H", "4i", 0.3698, 0, 0.7143], ["H", "4i", 0.4068, 0, 0.5007], ["B", "4i", 0.351, 0, 0.1831], ["N", "4i", 0.0769, 0, 0.1585], ["N", "4i", 0.2556, 0, 0.201], ["Se", "4i", 0.1306, 0, 0.0366], ["Cl", "4i", 0.3098, 0, 0.9751], ["Cl", "8j", 0.0741, 0.2878, 0.7262]], "relaxed_in": "r²SCAN+rVV10", "starting_structure": "a measured one from the Crystallography Open Database"}, "values": {"mean_charges_e": {"C": 0.17, "H": 0.09, "B": 2.13, "N": -1.31, "Se": 1.23, "Cl": -0.71}, "charges_of_unlike_sites_e": {"C1": 0.0, "C2": 0.55, "C3": -0.01, "C4": 0.49, "C5": -0.03, "C6": 0.02, "N1": -1.15, "N2": -1.48}, "mean_basin_volumes_Å3": {"C": 10.4, "H": 6.1, "B": 2.1, "N": 14.3, "Se": 21.9, "Cl": 30.1}}, "ground_state": {"method": "r²SCAN+rVV10", "program": "our DFT code", "energy_above_hull_meV_per_atom": 269, "magnetic_order": "none"}, "notes_on_the_results": {"notes": ["The basins leave out 3% of the cell, where the density is under 0.001 electrons per bohr³.", "The remaining notes are on the crystal's structure and ground state.", "In our tests on crystals of molecules, so narrow a gap in r²SCAN+rVV10 was typically 25 to 40% narrower than HSE06's, which may itself be too narrow."]}, "run_times": {"this_property": ["Our DFT code, r²SCAN+rVV10 single point with Bader charges (34 atoms, 100 k-points): 24 s on 16 vCPUs (AMD EPYC)."]}}